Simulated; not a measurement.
{"formula": "CdSnAs2", "space_group": "I-42d", "property": "the elastic constants, and the bulk, shear and Young's moduli", "method": {"name": "small strains, starting from the crystal as relaxed in BLYP", "program": "our DFT code", "run_in": "BLYP", "as_run": ["Our DFT code strained the relaxed crystal, in BLYP."], "in_general": "The cell is strained slightly along each independent direction, its atoms are relaxed, and the elastic constants are read from the stresses, in the ground state's own method and magnetic order. The moduli are Hill's means for a dense polycrystal at 0 K. They say how a perfect crystal gives at first, and nothing of when it yields or breaks. Our DFT code, VASP or ABINIT gives the forces and stresses, and our own scripts fit the constants to them. Outside our DFT code they also relax the atoms, and they correct VASP's stress for its cutoff."}, "notes": ["Our DFT code strained the relaxed crystal, in BLYP."], "structure": {"cell": {"a": 6.346, "c": 12.464}, "sites": [["Cd", "4a", 0, 0, 0], ["Sn", "4b", 0, 0, 0.5], ["As", "8d", 0.2536, 0.25, 0.125]], "relaxed_in": "BLYP", "starting_structure": "a calculated one from the Materials Project"}, "values": {"bulk_modulus_in_GPa": 39, "shear_modulus_in_GPa": 22, "Young's_modulus_in_GPa": 55}, "notes_on_the_results": {"notes": ["Elastic constants in GPa (atoms relaxed under strains of about 1%, x along a and y in the plane of a and b): C₁₁ = 58.1, C₁₂ = 28.9, C₁₃ = 29.3, C₃₃ = 57.3, C₄₄ = 28.8, C₆₆ = 27.8.", "A polycrystal, by Hill's mean: bulk modulus 38.7 GPa, shear modulus 21.6 GPa, Young's modulus 54.6 GPa, Poisson's ratio 0.26."]}, "run_times": {"this_calculation": ["Our DFT code, BLYP relaxation in a fixed cell for the elastic constants, 4 runs (8 atoms, 11×11×11 k-mesh, 5 steps): 55 s to 1.7 min each on 16 vCPUs (AMD EPYC), summing to 5.3 min."]}}